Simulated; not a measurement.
{"formula": "Ba2CoO4", "space_group": "Pnma", "property": "surface energy and band edges", "of": {"face": "(1 0 0)", "termination": "O (out of BaO), with Ba (out of BaO) at 0.15 Å and Ba at 1.20 Å beneath it as cut"}, "method": {"name": "r²SCAN+U (U = 2.3 eV on Co) on a slab, with HSE06 for the band edges that are marked so", "program": "dft", "known_error": "Magnets with a gap are untested, and on ten faces of other crystals ionisation energies were on average 0.8 eV too low in r²SCAN and 0.4 eV off in HSE06, and up to 1.7 and 1.1 too low. No slab in those tests had a U."}, "notes": ["The slab was started in the crystal's magnetic order, and no other was tried at the face.", "The band edges are the crystal's own, and leave out the face's states in the gap.", "The moments are sizes, for each element's outermost atoms, however deep those lie. Each is within a sphere whose radius is about 0.4 of its atom's shortest bond, so a change in that bond at the face changes the value by that alone.", "The cut isn't flat, but goes round some atoms.", "The cut breaks 25.9 Ba–O (2.62 to 3.10 Å) bonds per nm², for the two new faces together.", "With a U, the d or f electrons at a face may have several states, and no other was sought.", "The slab is bare and stoichiometric. A learned potential (PET-OMat) chose its cut and starting positions, from which r²SCAN+U relaxed it, with its middle held. A reconstruction may have been missed.", "The remaining notes are on the crystal's structure and ground state.", "In our tests on oxides, the gap in r²SCAN with a U missed measured ones by 0.5 eV on average, and was about as often too wide as too narrow.", "r²SCAN+U can choose the wrong magnetic order, or give one to a crystal that really has none."], "caution": "Some of these results are doubtful; see the notes after them.", "structure": {"cell": {"a": 7.633, "b": 5.878, "c": 10.494}, "sites": [["Ba", "4c", 0.0111, 0.25, 0.1905], ["Ba", "4c", 0.3514, 0.25, 0.9223], ["Co", "4c", 0.2761, 0.25, 0.5775], ["O", "4c", 0.0089, 0.25, 0.9162], ["O", "4c", 0.1912, 0.25, 0.4166], ["O", "8d", 0.1838, 0.0015, 0.6483]], "relaxed_in": "r²SCAN+U (U = 2.3 eV on Co)", "starting_structure": "a calculated one from the Materials Project", "slab": {"atoms": 168, "thickness_A": 22.9, "surface_cell": {"a": 10.49, "b": 11.76, "gamma": 90.0}}}, "values": {"surface_energy_J_per_m2": 0.81, "ionisation_energy_eV": 3.92, "electron_affinity_eV": 2.04, "ionisation_energy_hse06_eV": 4.74, "electron_affinity_hse06_eV": 1.55, "gap_at_face_eV": 1.64, "filled_surface_states_above_valence_top_eV": 0.24, "tensile_surface_stress_averaged_over_directions_N_per_m": 0.3, "outer_atoms_move_out_from_slab_middle_A": {"O": -0.39}, "moment_within_spheres_of_topmost_atoms_μB": {"O": 0.15, "Co": 2.11}, "their_moment_within_spheres_in_the_crystal_μB": {"O": 0.39, "Co": 2.94}}, "ground_state": {"method": "r²SCAN+U", "program": "dft", "energy_above_hull_meV_per_atom": 0, "magnetic_order": "antiferromagnetic"}, "notes_on_the_results": {"notes": ["Relaxing moves O atoms by up to 1.3 Å, so the values are of a face that has rearranged, and may no longer end as it was cut."]}, "run_times": {"this_property": ["The learned potential PET-OMat, first guess at the structure, which DFT may not use (56 atoms): 34 s on 4 vCPUs (AMD EPYC).", "The learned potential PET-OMat, screening and relaxations of candidate slabs, 6 runs: from 9 s (at most 96 atoms) to 17 min (at most 200 atoms, 10 faces) on 16 vCPUs, summing to 30 min.", "r²SCAN+U relaxation in a fixed cell, 6 runs (spin-polarised, cell with vacuum): from 53 s (56 atoms, 6 k-points, 5 steps) to 11 min (112 atoms, 4 k-points, 8 steps) on 16 vCPUs, summing to 36 min.", "r²SCAN+U single point, 12 runs (spin-polarised): from 19 s (56 atoms, 18 k-points) to 6.9 min (168 atoms, 9 k-points, cell with vacuum) on 16 vCPUs (AMD EPYC), summing to 28 min.", "r²SCAN+U single point with band energies, 4 runs (spin-polarised): from 19 s (56 atoms, 12 k-points, bands at 1 k-point) to 13 min (168 atoms, 9 k-points, bands at 14 k-points, cell with vacuum) on 16 vCPUs (AMD EPYC), summing to 35 min.", "HSE06 single point with band energies (56 atoms, 8 k-points, bands at 1 k-point, spin-polarised): 88 s on 32 vCPUs (AMD EPYC).", "HSE06 single point, 3 runs (4 k-points, spin-polarised, cell with vacuum): from 2.3 min (56 atoms) to 20 min (112 atoms) on 16 vCPUs (AMD EPYC), summing to 38 min.", "Together these used 45 vCPU-hours.", "These runs were for 3 cuts of its faces together."]}}